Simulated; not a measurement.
{"formula": "GdYO3", "space_group": "Pnma", "property": "electronic permittivity and Born charges", "method": {"name": "HSE06 perturbation theory, with the ions held, on the structure from r²SCAN, in its magnetic order", "program": "dft", "known_error": "In our tests of HSE06 on 15 magnetic insulators, beside four in which it gave no value or didn't finish, the electronic permittivity was typically 6% from the measured one, and no crystal's mean error was much over 10%, except in two compounds of Eu, whose values were 20 and 51% too high."}, "notes": ["The indices and the reflectance, at normal incidence, hold well below the gap and above the vibrations, and the polarisability is by Clausius and Mossotti's relation. A single permittivity is a mean over directions, and the single index and the reflectance follow from the mean electronic permittivity. The principal indices are listed lowest first, and the birefringence is their spread.", "Tensors have x along a and y in the plane of a and b, and a Born tensor is that of the atom at its site's listed position, with a row for each direction of the field. An element's sites are numbered in the structure's order.", "The remaining notes are on the crystal's structure and ground state.", "The gap in r²SCAN is typically 20 to 30% too narrow, by our tests.", "r²SCAN can choose the wrong magnetic order, or give one to a crystal that really has none."], "caution": "Some of these results are doubtful; see the notes after them.", "structure": {"cell": {"a": 5.955, "b": 8.471, "c": 5.694}, "sites": [["Gd", "4c", 0.0531, 0.25, 0.4785], ["Y", "4a", 0, 0, 0], ["O", "4c", 0.4221, 0.25, 0.6492], ["O", "8d", 0.1911, 0.5802, 0.688]], "relaxed_in": "r²SCAN", "starting_structure": "a guess, made by putting other elements into another crystal's structure, and relaxing or resizing it with learned potentials"}, "values": {"electronic_permittivity": 3.95, "refractive_index": 1.99, "principal_refractive_indices": [1.949, 2.002, 2.01], "birefringence": 0.06, "reflectance_below_the_gap": 0.109, "electronic_polarisability_Å3_per_formula_unit": 8.5, "electronic_permittivity_tensor": [[4.01, 0, 0], [0, 3.8, 0], [0, 0, 4.04]], "born_charges_e": [{"site": "Gd", "mean": 3.82, "tensor": [[4.06, 0, 0.14], [0, 3.34, 0], [0.28, 0, 4.05]]}, {"site": "Y", "mean": 3.84, "tensor": [[3.89, -0.1, 0.19], [-0.1, 3.73, 0.26], [0.08, 0.22, 3.9]]}, {"site": "O1", "mean": -2.55, "tensor": [[-2.27, 0, -0.52], [0, -2.59, 0], [-0.54, 0, -2.79]]}, {"site": "O2", "mean": -2.56, "tensor": [[-2.84, 0.31, 0.22], [0.33, -2.24, 0.15], [0.2, 0.12, -2.58]]}]}, "ground_state": {"method": "r²SCAN", "program": "dft", "energy_above_hull_meV_per_atom": 76, "magnetic_order": "antiferromagnetic"}, "notes_on_the_results": {"notes": ["Those differ slightly, which adds to the error of any difference between the runs, and can by itself fail a check.", "The field's k-mesh was a little too coarse. So HSE06's response is corrected by half of the change that PBEsol shows from that mesh to a converged one, since HSE06's electronic permittivity changed by about that share in our tests. Uncorrected, the mean electronic permittivity is 3.90.", "The structure's stability wasn't tested in HSE06. In r²SCAN a vibration at Γ is imaginary, at 53i cm⁻¹.", "The remaining notes are on the crystal's structure and ground state.", "Another structure of this formula, one built by analogy with a form of GdErO₃, in space group C2, lies 73 meV per atom below the crystal."]}, "run_times": {"this_property": ["HSE06 single point (20 atoms, 8 k-points, spin-polarised): 35 s on 16 vCPUs (Intel Xeon).", "HSE06 DFPT permittivity and Born charges with their ground state (20 atoms, 8 k-points, spin-polarised): 11 min on 16 vCPUs (Intel Xeon).", "PBEsol single point (20 atoms, 36 k-points, spin-polarised): 22 s on 4 vCPUs (AMD EPYC).", "PBEsol single point (20 atoms, 150 k-points, spin-polarised): 18 s on 16 vCPUs (AMD EPYC).", "PBEsol single point with band energies, 2 runs (20 atoms, 150 k-points, spin-polarised): 16 s (bands at 15 k-points) and 47 s (bands at 72 k-points) on 16 vCPUs (Intel Xeon).", "PBEsol DFPT permittivity and Born charges with their ground state (20 atoms, 8 k-points, spin-polarised): 4.4 min on 4 vCPUs (Intel Xeon).", "PBEsol DFPT permittivity and Born charges with their ground state (20 atoms, 36 k-points, further k-points of its own for the field's response, spin-polarised): 62 s on 16 vCPUs (Intel Xeon).", "Together these used 4.1 vCPU-hours."]}}